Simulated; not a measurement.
{"formula": "TiTaCu2Si4", "space_group": "P4mm", "property": "orbital make-up of the electronic states", "method": {"name": "r²SCAN, with Löwdin's projections of the states", "program": "our DFT code", "known_error": "In our tests on 61 crystals, our DFT code and VASP agreed within 0.05 eV on a centre and 1 point on a share nine times in ten, but another choice of orbitals often changes a share by 10 to 60% of itself, and typically moves a centre by 0.1 eV, or by 0.3 for an early metal's d and 0.7 for a metal's p."}, "notes": ["Our DFT code projects the states on free atoms' orbitals, made orthogonal by Löwdin's method, and our own script averages over energy, so counts and shares are approximate.", "A shell's centre is the mean energy of the middle 80% of its filled states, over all its element's atoms, and its marks are the means around their 10% and 90% points. Its count includes its share of the bonds, so a formally empty shell has one too.", "Energies are from the Fermi level, and states are counted down to −12 eV, or −17 for Ti 3d, Ta 5d and Si 3p. A shell may have gaps between its marks, so its centre is a mean and needn't be a level. Weight in a distant band can pull a mark far out, and the centre too.", "Densities of states are of both spins, and are converged to about 5%, except beside narrow peaks and in dips. Those at the Fermi level are averaged over about 0.1 eV, so beside a steep edge they take in its tail.", "The rest of the states lies in shells that aren't named, such as most elements' outer s, or in no orbital, as between the atoms. Most metals' empty p shells aren't projected on, so their neighbours' counts and shares take in part of that weight.", "These states are calculated without spin–orbit coupling, which would split Ta 5d."], "values": {"filled_shells": {"Ti 3d": {"electrons_per_atom": 3.2, "centre_eV": -2.04, "lower_mark_eV": -6.0, "upper_mark_eV": -0.5}, "Ta 5d": {"electrons_per_atom": 4.4, "centre_eV": -2.98, "lower_mark_eV": -7.4, "upper_mark_eV": -0.7}, "Cu 3d": {"electrons_per_atom": 9.7, "centre_eV": -3.87, "lower_mark_eV": -5.3, "upper_mark_eV": -2.4}, "Si 3p": {"electrons_per_atom": 2.9, "centre_eV": -4.06, "lower_mark_eV": -8.5, "upper_mark_eV": -1.2}}, "states_at_the_fermi_level_per_eV_per_atom": 0.17, "mean_states_per_eV_per_atom_in_ranges_from_the_fermi_level": {"−1.5 to 0 eV": 0.45, "−0.3 to 0 eV": 0.22, "0 to 0.3 eV": 0.18, "0 to 1.5 eV": 0.26}, "shares_at_the_fermi_level_percent": {"Ti 3d": 34, "Si 3p": 25, "Ta 5d": 24, "Cu 3d": 6, "the rest": 10}, "states_at_the_fermi_level_per_eV_per_atom_of_its_element": {"Ti 3d": 0.46, "Ta 5d": 0.32, "Cu 3d": 0.041, "Si 3p": 0.085}}, "structure": {"cell": {"a": 3.559, "c": 8.665}, "sites": [["Ti", "1a", 0, 0, 0], ["Ta", "1b", 0.5, 0.5, 0.4562], ["Cu", "2c", 0.5, 0, 0.7352], ["Si", "1a", 0, 0, 0.5513], ["Si", "1b", 0.5, 0.5, 0.9213], ["Si", "2c", 0.5, 0, 0.2257]], "relaxed_in": "r²SCAN", "starting_structure": "a calculated one from the Open Quantum Materials Database"}, "ground_state": {"method": "r²SCAN", "program": "our DFT code", "energy_above_hull_meV_per_atom": 0, "magnetic_order": "none"}, "notes_on_the_results": {"notes": ["Within 1.5 eV of the Fermi level the density of states, per eV and atom and averaged over about 0.1 eV, is highest (0.62) at the lower end of that range. Within 1.5 eV of the Fermi level it is lowest (0.17) at the Fermi level."]}, "run_times": {"this_property": ["Our DFT code, r²SCAN single point with density of states (8 atoms, 400 k-points, 2,592-point k-mesh for the density of states): 56 s on 4 vCPUs (AMD EPYC)."]}}